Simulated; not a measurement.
{"formula": "CrNbI6", "space_group": "Cm", "property": "electric field gradients and quadrupole couplings", "method": {"name": "r²SCAN+U+rVV10 (U = 1 eV on Cr)", "program": "dft", "known_error": "In our tests on 74 crystals, none a known magnet or with a U, 83 quadrupole couplings lay typically 10% from the measured ones, but small ones can be far off, and in four salts with nearly degenerate d orbitals Fe's Mössbauer splittings were mostly 1.6 to 3 times too large."}, "notes": ["The gradients are for atoms at rest. Vzz is the tensor's principal value of largest size. A coupling is the size of eQVzz/h, for the isotope's tabulated quadrupole moment Q (Stone, IAEA, INDC(NDS)-0833, 2021). A site's number counts its element's sites in the structure's order.", "Spin–orbit coupling is left out, which can move the gradients at and beside I. In our tests it moved some heavy elements' by next to nothing, and Bi's in Bi₂Se₃ by over half.", "The gradients are those of the magnetic state, whose order, uneven filling of the orbitals or slight distortion can give a site a gradient or an asymmetry that the structure's symmetry forbids. Where it makes a site's atoms differ, the largest is given. An NQR line leaves out the hyperfine field of that order, which would split it.", "The remaining notes are on the crystal's structure and ground state.", "r²SCAN+U+rVV10 can choose the wrong magnetic order, or give one to a crystal that really has none."], "caution": "The crystal's structure or ground state is in some doubt; see the notes after the results.", "values": {"sites": {"Cr": {"Vzz_1e21_V_per_m2": -3.72, "asymmetry": 0.07, "isotope": "53Cr", "quadrupole_coupling_size_MHz": 13.5, "highest_NQR_line_MHz": 6.76}, "Nb": {"Vzz_1e21_V_per_m2": -10.2, "asymmetry": 0.3, "isotope": "93Nb", "quadrupole_coupling_size_MHz": 78.7, "highest_NQR_line_MHz": 13.0}, "I1": {"Vzz_1e21_V_per_m2": -24.2, "asymmetry": 0.31, "Vzz_axis": "along b", "isotope": "127I", "quadrupole_coupling_size_MHz": 403, "highest_NQR_line_MHz": 119}, "I2": {"Vzz_1e21_V_per_m2": -23.2, "asymmetry": 0.68, "Vzz_axis": "along b", "isotope": "127I", "quadrupole_coupling_size_MHz": 385, "highest_NQR_line_MHz": 108}, "I3": {"Vzz_1e21_V_per_m2": -32.2, "asymmetry": 0.53, "Vzz_axis": "at 89° to its shortest bond (to Cr)", "isotope": "127I", "quadrupole_coupling_size_MHz": 535, "highest_NQR_line_MHz": 153}, "I4": {"Vzz_1e21_V_per_m2": -34.5, "asymmetry": 0.25, "Vzz_axis": "at 86° to its shortest bond (to Cr)", "isotope": "127I", "quadrupole_coupling_size_MHz": 574, "highest_NQR_line_MHz": 170}}}, "structure": {"cell": {"a": 7.105, "b": 12.298, "c": 6.659, "beta": 90.99}, "sites": [["Cr", "2a", 0, 0, 0], ["Nb", "2a", 0.0093, 0, 0.4729], ["I", "2a", 0.3194, 0, 0.7287], ["I", "2a", 0.6777, 0, 0.2392], ["I", "4b", 0.1641, 0.1618, 0.2264], ["I", "4b", 0.3496, 0.3445, 0.7386]], "relaxed_in": "r²SCAN+U+rVV10 (U = 1 eV on Cr)", "starting_structure": "a calculated one, made by putting other elements into a structure from the Materials Project or the Crystallography Open Database and relaxing it with the learned potential PET-OMat"}, "ground_state": {"method": "r²SCAN+U+rVV10", "program": "dft", "energy_above_hull_meV_per_atom": 58, "magnetic_order": "antiferromagnetic"}, "notes_on_the_results": {"notes": ["By Löwdin's projections, I1's p orbital along the axis of Vzz holds 1.83 electrons, and the two across it 1.68 each on average; I3's p orbital along the axis of Vzz holds 1.88 electrons, and the two across it 1.67 each on average; I4's p orbital along the axis of Vzz holds 1.89 electrons, and the two across it 1.68 each on average. These counts move charge from anions to cations, so they compare only between sites with like neighbours, and to about 0.03 electron. In our tests such counts followed large changes of a gradient, but not always those of about 10%.", "The remaining notes are on the crystal's structure and ground state.", "The crystal's relaxation began in space group P-31m with 8 atoms in the primitive cell, and didn't keep that symmetry.", "Against the structure on which the magnetic orders were first compared, the lowest one's relaxation strains the crystal by up to 1.0% and shifts atoms by up to 0.11 Å.", "The electrons with a U may settle in several states, and this is the lowest that a search found in this cell.", "The crystal has moments on Nb, which has no U, and in our tests on such compounds so narrow a gap in r²SCAN+U+rVV10 was typically a seventh of HSE06's."]}, "run_times": {"this_property": ["r²SCAN+U+rVV10 single point with electric field gradients (16 atoms, 75 k-points, spin-polarised): 94 s on 16 vCPUs (Intel Xeon).", "r²SCAN+U+rVV10 single point (16 atoms, 75 k-points, spin-polarised): 1.9 min on 16 vCPUs (Intel Xeon).", "Together these used 56 vCPU-minutes."]}}